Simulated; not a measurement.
{"formula": "Mg3BiSb", "space_group": "P2_1/m", "property": "band gap", "method": {"name": "HSE06, without phonons or spin–orbit coupling, but for the values that name the coupling", "program": "dft", "known_error": "In our tests on 56 compounds of Tl, Pb or Bi, HSE06 without spin–orbit coupling missed the measured gap by 0.5 eV on average, and was usually too wide."}, "notes": ["The change that spin–orbit coupling makes to the gap is from HSE06 made self-consistent with it.", "In our tests on 16 gaps under 4 eV, HSE06 with the coupling was 0.2 eV narrower than measured on average, and it can be 1 eV narrower in an ionic crystal.", "Coordinates of k are in the reciprocal axes of the conventional cell.", "The remaining notes are on the crystal's structure and ground state.", "The ground state's two gaps alone don't show whether spin–orbit coupling has inverted the bands."], "caution": "Some of these results are doubtful; see the notes after them.", "structure": {"cell": {"a": 6.697, "b": 4.703, "c": 9.399, "beta": 92.25}, "sites": [["Mg", "2e", 0.0009, 0.25, 0.1502], ["Mg", "2e", 0.4782, 0.25, 0.622], ["Mg", "2e", 0.5141, 0.25, 0.139], ["Bi", "2e", 0.77, 0.25, 0.3965], ["Sb", "2e", 0.7499, 0.25, 0.8874]], "relaxed_in": "r²SCAN+rVV10", "starting_structure": "a calculated one from the Alexandria database"}, "values": {"band_gap_eV": 0.75, "gap_type": "indirect", "valence_top_at": "zone-boundary point k = (0, 0, 0.5)", "conduction_bottom_at": "Γ", "least_direct_gap_eV": 0.83, "least_direct_gap_at": "Γ", "band_gap_with_spin_orbit_eV": 0.49, "gap_type_with_spin_orbit": "direct, or nearly so", "least_direct_gap_with_spin_orbit_eV": 0.49}, "ground_state": {"method": "r²SCAN+rVV10", "program": "dft", "energy_above_hull_meV_per_atom": 31, "band_gap_eV": 0.56, "band_gap_with_spin_orbit_eV": 0.35, "magnetic_order": "none"}, "notes_on_the_results": {"notes": ["In so narrow a gap the coupling may have inverted the bands, which this calculation doesn't check.", "The remaining notes are on the crystal's structure and ground state.", "Another structure of this formula, one from the Materials Project in space group P3m1, lies 26 meV per atom below the crystal."]}, "run_times": {"this_property": ["HSE06 single point (10 atoms, 64 k-points): 17 s on 16 vCPUs (AMD EPYC).", "HSE06 single point with band energies, 2 runs (10 atoms): 13 s (18 k-points, bands at 3 k-points) and 16 s (32 k-points, bands at 2 k-points) on 16 vCPUs (AMD EPYC).", "HSE06+SOC single point with band energies (10 atoms, 32 k-points, bands at 1 k-point): 53 s on 32 vCPUs (AMD EPYC).", "Together these used 41 vCPU-minutes."]}}